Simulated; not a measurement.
{"title": "Selective deposition: binding and first reactions of Mo(CO)₆ [hexacarbonylmolybdenum] on amorphous Si₂N₂O with 1.7 NH₂, 3.4 OH and 3.4 NH per nm²", "notation": "A star marks what is bound to the surface. CO is carbonyl.", "series": [{"series": "Selective deposition: Mo(CO)₆ [hexacarbonylmolybdenum] on each surface", "what_changes": "the surface"}, {"series": "Selective deposition: each precursor on amorphous Si₂N₂O with 1.7 NH₂, 3.4 OH and 3.4 NH per nm²", "what_changes": "the precursor"}], "method": {"slab": "The slab was cut from a glass that learned NEP potentials quenched from the melt, and that r²SCAN+rVV10 relaxed to zero stress. Its lower part is held, and the cut bonds there are capped with H. The learned PET-MAD-S 1.6 annealed both the glass and the slab's top, and r²SCAN+rVV10 then chose among several forms. For this record DFT relaxed all but the 43 held atoms of the slab's 115 (Si₃₅N₃₈H₂₄O₁₈), in a periodic cell of 10.92 by 10.79 Å at 90° (1.18 nm²) that is 32.5 Å high.", "dft": "Plane-wave PAW DFT, with a cutoff of 540 eV (around which the plane waves fade out), the Γ point alone, Gaussian smearing of 0.01 eV and a dipole correction. Each gas is one molecule in a box, at the same cutoff. Structures were converged on r²SCAN+rVV10's own forces, to 0.03 eV/Å unless a doubt says otherwise, by our optimiser, in which a learned potential only chooses the next point. Each energy is then a single point with a search for lower electronic states, magnetic ones included. The values in HSE06-D3(BJ), optB88-vdW, rev-vdW-DF2 and ωB97M-V are such single points on r²SCAN+rVV10's structures, and not those methods' own minima or saddles.", "search_for_poses": "Poses of the whole molecule were proposed by the learned potential PET-MAD-S 1.6.0 and another learned potential, from 240 starts and by brief heating. DFT relaxed 6 of the lowest. The bound state is the lowest that stayed whole, of those and of the reactions' own starts, and a lower one may exist.", "search_for_reactions": "The sorts of reaction were chosen by rule, from the molecule's groups and the face's sites. Each was searched with the potential PET-MAD (PET-MAD-S 1.6, learned from r²SCAN without spin), with D3(BJ) added, from many docked starts at a few sites of each kind and from the lowest poses, by climbing from half-made bonds and by driving them. A second search with a learned potential proposed further paths. DFT followed the likeliest paths of the likeliest sorts, going by their tops and by how firmly their products are held. A product is its own path's, and a lower one may lie at another site. A saddle has a negative curvature in DFT, and was followed down on both sides. No barrier was searched for between the gas, the bound state and a path's own start. A lower path, or another reaction altogether, may exist.", "warnings": "The optimiser's points go through the program's interface for dynamics, which can warn of a trajectory's energy whenever the search jumps to an unrelated structure. A real change of electronic state at a given structure shows against its single point, and is then listed as a doubt.", "states": "All of these are r²SCAN+rVV10's, unless a key names another method. An atom's number is its place in the cell, and a bonded neighbour is any atom within about 1.3 times the sum of the covalent radii, which at a saddle can be a mere contact. Energies count from the surface before the step, with any arriving gas far away. An imaginary wavenumber is from DFT's curvature along a direction that the optimiser's model gave, so its size is a lower limit. A slab's gap and edges are those of the whole thin slab at its k-points, surface states and underside included, so they aren't the material's own. Where a molecule has no bound empty level, its LUMO is a state of its box. The dipole is the whole cell's, and is positive where its positive end is on top. Lists of vibrations hold the other atoms still, and so can give a smaller imaginary one. Positions are those of the molecule and the atoms that hold it, with the vacuum along +z."}, "known_errors": ["This method's transition states missed our check against measurements: r²SCAN+rVV10 put 18 of 19, mostly of small molecules on silicon and metals, lower against the gas than experiments do, and was off by 0.38 eV on average (76% of their mean size, or 3.7 decades in a rate at 250 °C), and rev-vdW-DF2 by 0.30 eV (59%). A second check judged r²SCAN+rVV10's mean errors by pass marks that we fixed beforehand. Its measurements are mostly of small molecules, and its desorptions mostly of weakly bound ones, near 200 K. The 55 free-energy barriers to desorption from metals were 22% off, mostly too high, which passes, but is no better than guessing one value for all (rev-vdW-DF2 was 30% off, mostly too low, and misses). Without Au and Ag r²SCAN+rVV10's error is 32%, which would miss. The 31 on bare oxides and graphite were 18% off, which passes (rev-vdW-DF2 was 29% off, and misses). The 20 prefactors of desorption were 1.5 decades off, mostly too high, which only just passes, but is no better than guessing one value for all. The 16 free-energy barriers to a first reaction on metals were 26% off, mostly too low, which misses (rev-vdW-DF2 was 26% off, mostly too low, and misses). The 14 free-energy barriers to a layer's decomposition on metals were 51% off, mostly too high, which misses, and is no better than guessing one value for all (rev-vdW-DF2 was 50% off, and misses). The worst was four times too high, in a perfect layer that left its fragments no free site, and 3 more layers gave no value. The 10 chances that a precursor reacts at a collision were 4.2 decades off, too high in 8, which misses, and is no better than guessing one value for all (rev-vdW-DF2 was 4.0 decades off, too high in 8, and misses). About half of those references are our estimates from the dose that saturates a face, whereas the calculation is for its best site. The 12 chances that H₂ or CH₄ reacts at a collision with a metal were 1.6 decades off, too high in 12, which passes (rev-vdW-DF2 was 1.0 decades off, too high in 10, and passes). The 43 full layers' densities were 27% off, which misses. On metals the outcome was right for 42 of 43 molecules that react on heating, and 18 of 27 that leave whole, which misses. Another 5 of its slowest cases hadn't ended. No rate was checked for a precursor of Mo, Ru or Hf, on a native oxide, or for any precursor on a layer.", "In r²SCAN+rVV10, 39 bound states moved by 0.02 eV on average (1% of the binding), and by 0.2 eV at most. The tops of 34 fastest reactions moved by 0.11 eV (11% of the barrier): four were lower by 0.1 to 0.5 eV, and three were higher, the worst by 0.8 and 1.2 eV. Once a slower reaction's top fell by 0.5 eV, which made it the fastest. Both searches share their potentials and their rules for sites, so they can miss the same path.", "Outside the rates, energies are electronic ones, extrapolated to no smearing, with no zero-point, thermal or entropy terms and no spin–orbit coupling. They hold for this slab and coverage, and the slab's size wasn't varied for this case.", "The face is one ideal slab, without steps, defects or impurities other than any that its description names, and it carries one such molecule in each cell.", "These are calculated steps on ideal slabs, and no forecast of whether or where a film grows, even where the methods agree. A rule that we built on such steps called 22 of 50 published cases of selective deposition rightly (44%), where always saying “no selectivity” gets 25.", "The Si₂N₂O slab isn't in its lowest form. The values here count from the slab as it was prepared, unless they say otherwise."], "doubts": ["This is one patch of 1.2 nm² of one glass, whose sites differ from each other and from other patches'. Its top has tetrahedra that share an edge, which may be unusually reactive."], "binding": {"value": {"quantity": "adsorption energy, which is negative where it binds. With its sign turned it's the barrier to desorption, if none lies in the way of adsorption", "eV": {"r²SCAN+rVV10": -0.63, "HSE06-D3(BJ)": -0.7, "optB88-vdW": -0.74, "rev-vdW-DF2": -0.49, "ωB97M-V": -0.68}, "agreement": "The slab's 5 methods with dispersion agree on the sign, and span 0.25 eV, or 40% of r²SCAN+rVV10's value."}, "relaxed_poses_above_the_lowest_in_r²SCAN+rVV10_eV": "0.00, 0.00, 0.00, 0.00, 0.07, 0.08. These are the relaxations' own energies, before any search for a lower magnetic state.", "held_by": "no bond or hydrogen bond, going by distances", "shortest_distances_Å": {"its O to the face's Si": 3.17}, "states": {"the surface alone": {"bonded_neighbours_Å": {"Si76": "O78 1.63, N106 1.70, N61 1.77, N70 1.77, Si57 2.40", "H100": "N83 1.01"}, "bader_charges_e": {"Si76": 3.25, "H100": 0.41}, "gap_eV": {"r²SCAN+rVV10": 4.45, "HSE06-D3(BJ)": 5.21}, "band_edges_from_the_vacuum_eV": {"r²SCAN+rVV10": {"highest_filled": -5.58, "lowest_empty": -1.13}, "HSE06-D3(BJ)": {"highest_filled": -6.24, "lowest_empty": -1.03}}, "dipole_e_Å": -0.1}, "the free molecule": {"bonded_neighbours_Å": {"Mo116": "C125 2.05, C117 2.05, C123 2.05, C121 2.05, C119 2.05, C127 2.05", "O120": "C119 1.14", "O124": "C123 1.14"}, "bader_charges_e": {"Mo116": 1.45, "O120": -1.18, "O124": -1.18}, "homo_lumo_gap_eV": {"r²SCAN+rVV10": 3.91, "HSE06-D3(BJ)": 4.64}}, "the bound molecule": {"bonded_neighbours_Å": {"Si76": "O78 1.63, N106 1.70, N61 1.77, N70 1.77, Si57 2.40", "H100": "N83 1.01", "Mo116": "C119 2.05, C117 2.05, C121 2.05, C123 2.05, C125 2.06, C127 2.06", "O120": "C119 1.14", "O124": "C123 1.14"}, "bader_charges_e": {"Si76": 3.25, "H100": 0.42, "Mo116": 1.46, "O120": -1.2, "O124": -1.2, "sum over the atoms from the gas": -0.03}, "gap_eV": {"r²SCAN+rVV10": 2.93, "HSE06-D3(BJ)": 4.0}, "dipole_e_Å": -0.15}}, "vibrations": {"method": "r²SCAN+rVV10, harmonic, with imaginary wavenumbers written as negative", "moving_atoms": "C6MoO6", "zero_point_energy_less_the_reactants_eV": 0.02, "wavenumbers_per_cm": [2160, 2070, 2059, 2039, 2030, 2016, 621, 619, 617, 529, 528, 526, 485, 484, 484, 424, 411, 407, 391, 389, 385, 343, 342, 339, 128, 107, 90, 87, 81, 79, 68, 66, 62, 43, 37, 36, 24, 17, 14]}, "positions_Å": "Si57 8.00 6.42 13.02; N61 8.99 5.15 13.73; N70 6.89 6.45 14.29; Si76 7.74 5.05 14.97; O78 6.76 3.75 14.89; N83 2.08 11.48 15.53; H100 2.29 10.80 16.25; N106 8.40 5.25 16.53; Mo116 4.98 7.81 19.31; C117 2.97 7.39 19.30; O118 1.86 7.15 19.26; C119 5.24 6.44 17.82; O120 5.40 5.63 17.02; C121 5.30 6.32 20.68; O122 5.49 5.49 21.45; C123 4.68 9.37 18.00; O124 4.50 10.28 17.34; C125 4.74 9.14 20.86; O126 4.61 9.87 21.73; C127 7.00 8.20 19.23; O128 8.12 8.41 19.16"}, "reactions": [{"sort": "loss of its CO to the gas", "equation": "Mo(CO)₆ → Mo(CO)₅* + CO", "reacting_bonds": {"where_the_path's_search_began": "at an OH bonded to one Si", "bonds_to_form": ["Mo116–O104"], "bonds_to_break": ["Mo116–C117"]}, "outcome": "One saddle was found on the path.", "values": [{"quantity": "barrier, from the bound molecule to the highest saddle", "eV": {"r²SCAN+rVV10": 1.2, "HSE06-D3(BJ)": 1.22, "optB88-vdW": 1.16, "rev-vdW-DF2": 1.2, "ωB97M-V": 1.22}, "agreement": "The slab's 5 methods with dispersion span 0.06 eV, or 5% of r²SCAN+rVV10's value."}, {"quantity": "energy of the highest saddle, from the reactants apart", "eV": {"r²SCAN+rVV10": 0.57, "HSE06-D3(BJ)": 0.52, "optB88-vdW": 0.42, "rev-vdW-DF2": 0.71, "ωB97M-V": 0.54}, "agreement": "The slab's 5 methods with dispersion agree on the sign, and span 0.29 eV, or 51% of r²SCAN+rVV10's value."}, {"quantity": "reaction energy with all the products on the surface, from the reactants apart", "eV": {"r²SCAN+rVV10": 0.11, "HSE06-D3(BJ)": 0.02, "optB88-vdW": -0.01, "rev-vdW-DF2": 0.31, "ωB97M-V": -0.01}, "agreement": "The slab's 5 methods with dispersion lie on both sides of zero, and span 0.32 eV, or 291% of r²SCAN+rVV10's value."}, {"quantity": "reaction energy with the by-product in the gas, from the reactants apart", "eV": {"r²SCAN+rVV10": 0.31, "HSE06-D3(BJ)": 0.18, "optB88-vdW": 0.19, "rev-vdW-DF2": 0.44, "ωB97M-V": 0.16}, "agreement": "The slab's 5 methods with dispersion agree on the sign, and span 0.28 eV, or 90% of r²SCAN+rVV10's value."}, {"quantity": "desorption energy of the by-product, which includes the surface's relaxation afterwards, with no barrier searched for", "eV": {"r²SCAN+rVV10": 0.2, "HSE06-D3(BJ)": 0.16, "optB88-vdW": 0.2, "rev-vdW-DF2": 0.13, "ωB97M-V": 0.17}, "agreement": "The slab's 5 methods with dispersion agree on the sign, and span 0.07 eV, or 35% of r²SCAN+rVV10's value."}], "states": [{"state": "the path's start", "is": "a minimum", "energy_eV": -0.63, "lengths_Å": {"Mo116–O104": 3.94, "Mo116–C117": 2.06}, "bonded_neighbours_Å": {"O104": "H105 0.96, Si75 1.64", "Mo116": "C127 2.05, C121 2.05, C125 2.05, C119 2.05, C123 2.06, C117 2.06", "C117": "O118 1.14, Mo116 2.06"}, "bader_charges_e": {"O104": -1.44, "Mo116": 1.46, "C117": 0.96, "sum over the atoms from the gas": -0.03}, "gap_eV": {"r²SCAN+rVV10": 3.0, "HSE06-D3(BJ)": 4.08}, "dipole_e_Å": -0.19}, {"state": "the saddle", "is": "a saddle", "energy_eV": 0.57, "lengths_Å": {"Mo116–O104": 2.73, "Mo116–C117": 2.71}, "angles_deg": {"C117–Mo116–O104": 64}, "imaginary_wavenumber_per_cm": 127, "bonded_neighbours_Å": {"O104": "H105 0.96, Si75 1.65", "Mo116": "C127 1.94, C125 2.04, C123 2.05, C119 2.05, C121 2.05", "C117": "O118 1.13"}, "bader_charges_e": {"O104": -1.45, "Mo116": 1.46, "C117": 1.1}, "gap_eV": {"r²SCAN+rVV10": 2.58, "HSE06-D3(BJ)": 3.28}, "dipole_e_Å": -0.63}, {"state": "the path's end", "is": "a minimum", "energy_eV": 0.11, "lengths_Å": {"Mo116–O104": 2.35, "Mo116–C117": 3.68}, "bonded_neighbours_Å": {"O104": "H105 0.97, Si75 1.67, Mo116 2.35", "Mo116": "C127 1.96, C121 2.03, C125 2.04, C123 2.04, C119 2.05, O104 2.35", "C117": "O118 1.12"}, "bader_charges_e": {"O104": -1.46, "Mo116": 1.47, "C117": 1.18}, "gap_eV": {"r²SCAN+rVV10": 2.81, "HSE06-D3(BJ)": 3.54}, "dipole_e_Å": -0.74}, {"state": "the surface after the step", "is": "a minimum", "lengths_Å": {"Mo116–O104": 2.31}, "bonded_neighbours_Å": {"O104": "H105 0.96, Si75 1.67, Mo116 2.31", "Mo116": "C127 1.96, C123 2.04, C125 2.04, C121 2.05, C119 2.05, O104 2.31"}, "bader_charges_e": {"O104": -1.44, "Mo116": 1.47}, "gap_eV": {"r²SCAN+rVV10": 2.75, "HSE06-D3(BJ)": 3.47}, "band_edges_from_the_vacuum_eV": {"r²SCAN+rVV10": {"highest_filled": -6.19, "lowest_empty": -3.44}, "HSE06-D3(BJ)": {"highest_filled": -6.55, "lowest_empty": -3.08}}, "dipole_e_Å": -0.79}, {"state": "the leaving gas", "is": "a molecule of CO", "bonded_neighbours_Å": {"C117": "O118 1.13"}, "bader_charges_e": {"C117": 1.21}, "homo_lumo_gap_eV": {"r²SCAN+rVV10": 7.82, "HSE06-D3(BJ)": 9.19}}], "vibrations_at_its_top": {"method": "r²SCAN+rVV10, harmonic, with imaginary wavenumbers written as negative", "moving_atoms": "C6MoO6", "zero_point_energy_less_the_reactants_eV": -0.02, "wavenumbers_per_cm": [2144, 2100, 2039, 2005, 1996, 1984, 641, 612, 609, 559, 552, 544, 500, 482, 417, 409, 400, 393, 379, 374, 340, 258, 213, 109, 104, 97, 96, 90, 85, 75, 69, 68, 60, 54, 37, 25, 23, 12, -119]}, "positions_Å": {"the saddle": "Si75 6.44 8.09 14.69; O104 7.25 8.58 16.04; H105 8.21 8.53 16.03; Mo116 6.57 8.50 18.68; C117 9.20 8.87 18.12; O118 10.13 9.03 18.74; C119 7.72 7.25 19.83; O120 8.26 6.54 20.54; C121 5.76 6.81 17.84; O122 5.27 5.86 17.43; C123 7.22 10.19 19.65; O124 7.50 11.13 20.24; C125 5.17 9.67 17.76; O126 4.31 10.33 17.38; C127 5.30 8.34 20.14; O128 4.54 8.25 21.00", "the surface after the step": "Si75 6.43 8.08 14.66; O104 7.34 8.57 15.98; H105 8.29 8.59 15.82; Mo116 6.74 8.53 18.21; C119 8.43 7.47 18.71; O120 9.35 6.89 19.04; C121 5.78 6.73 17.97; O122 5.28 5.70 17.90; C123 7.80 10.24 18.54; O124 8.40 11.19 18.77; C125 5.05 9.59 17.79; O126 4.10 10.21 17.60; C127 6.22 8.52 20.10; O128 5.90 8.52 21.21"}}], "rates": {"about": "Rates are by transition-state theory, from each named method's energies on r²SCAN+rVV10's structures, with a value for each temperature. The spread is the range of the methods' logarithms. rev-vdW-DF2 and optB88-vdW are close kin, so their agreement shows little. Gases are ideal, with their translation, rigid rotation, symmetry number and spin. Calculated vibrations are r²SCAN+rVV10's harmonic ones, of the whole molecule and of the surface's light atoms that it engages. A small imaginary one counts as real, and any under 50 cm⁻¹ is raised to that. Every site is taken to cover 0.2 nm², to match the calculated one, to ignore its neighbours and to trap each molecule that strikes it while it's empty. Desorption follows from that by detailed balance. “At once” marks a constant over kT/h, about 10¹³ s⁻¹, where this theory fails and no spread is given. A reaction's rate is how fast an unreacted site is converted for good, if that were its only reaction. A product can fall back until its by-product leaves, or until a further step uses it up, which is assumed to take a second. Only the time that a site spends unreacted is counted, so a rate can exceed that step's. The rate includes the wait for a molecule, so it can't exceed the collisions, and methods that all reach that limit may still differ on the barrier. Tunnelling, other conformers and a weakly bound molecule's free gliding are left out, so the spread isn't the whole error. These are single steps on an ideal face, and not rates of growth.", "celsius": [150, 250, 350, 450], "gas_pressure_Pa": 10, "log10_collisions_with_a_site_per_second": [4.2, 4.2, 4.1, 4.1], "the_whole_molecule": {"vibrations": "calculated", "entropy_of_adsorption_J_per_mol_K_at_250_C_and_1_bar": -172, "desorption": {"log10_prefactor_per_second_at_250_C": 16.9, "arrhenius_activation_energy_eV_at_250_C": {"r²SCAN+rVV10": 0.52, "optB88-vdW": 0.63, "HSE06-D3(BJ)": 0.58, "ωB97M-V": 0.57}, "log10_rate_constant_per_second": {"r²SCAN+rVV10": [10.7, 11.9, 12.7, "at once"], "rev-vdW-DF2": [12.4, "at once", "at once", "at once"], "optB88-vdW": [9.4, 10.8, 11.8, 12.5], "HSE06-D3(BJ)": [9.9, 11.3, 12.2, 12.8], "ωB97M-V": [10.1, 11.4, 12.3, 12.9], "spread": [3.0, null, null, null]}}, "log10_share_of_sites_taken_if_it_did_not_react": {"r²SCAN+rVV10": [-6.5, -7.8, -8.6, -9.2], "rev-vdW-DF2": [-8.2, -9.1, -9.7, -10.1], "optB88-vdW": [-5.2, -6.7, -7.7, -8.4], "HSE06-D3(BJ)": [-5.7, -7.1, -8.0, -8.7], "ωB97M-V": [-5.9, -7.3, -8.2, -8.8], "spread": [3.0, 2.4, 2.0, 1.7]}}, "reactions": [{"equation": "Mo(CO)₆ → Mo(CO)₅* + CO", "vibrations": "calculated", "over_its_transition_state_from_the_bound_molecule": {"log10_prefactor_per_second_at_250_C": 13.1, "arrhenius_activation_energy_eV_at_250_C": {"r²SCAN+rVV10": 1.18, "rev-vdW-DF2": 1.18, "optB88-vdW": 1.15, "HSE06-D3(BJ)": 1.21, "ωB97M-V": 1.21}, "log10_rate_constant_per_second": {"r²SCAN+rVV10": [-1.0, 1.7, 3.6, 4.9], "rev-vdW-DF2": [-0.9, 1.8, 3.6, 4.9], "optB88-vdW": [-0.5, 2.1, 3.9, 5.1], "HSE06-D3(BJ)": [-1.2, 1.5, 3.4, 4.7], "ωB97M-V": [-1.3, 1.5, 3.4, 4.7], "spread": [0.8, 0.6, 0.5, 0.4]}}, "log10_reverse_rate_constant_per_second": {"r²SCAN+rVV10": [7.4, 8.4, 9.1, 9.7], "rev-vdW-DF2": [8.2, 9.1, 9.7, 10.1], "optB88-vdW": [7.8, 8.7, 9.4, 9.9], "HSE06-D3(BJ)": [6.9, 8.0, 8.8, 9.4], "ωB97M-V": [6.3, 7.6, 8.4, 9.0], "spread": [1.9, 1.5, 1.3, 1.1]}, "desorption_of_its_by_product": "at once", "log10_chance_that_a_colliding_molecule_reacts_before_it_leaves": {"r²SCAN+rVV10": [-11.7, -10.2, -9.1, -8.3], "rev-vdW-DF2": [-13.3, -11.5, -10.3, -9.3], "optB88-vdW": [-9.9, -8.8, -7.9, -7.3], "HSE06-D3(BJ)": [-11.1, -9.7, -8.8, -8.0], "ωB97M-V": [-11.4, -9.9, -8.9, -8.2], "spread": [3.4, 2.7, 2.4, 2.0]}, "log10_rate_per_site_per_second": {"r²SCAN+rVV10": [-7.5, -6.0, -5.0, -4.3], "rev-vdW-DF2": [-9.1, -7.4, -6.1, -5.2], "optB88-vdW": [-5.7, -4.6, -3.8, -3.2], "HSE06-D3(BJ)": [-6.9, -5.6, -4.7, -4.0], "ωB97M-V": [-7.2, -5.8, -4.8, -4.1], "spread": [3.4, 2.8, 2.3, 2.0]}}]}, "run_times": ["placing of the adsorbate's starts, by geometry alone: 7 s on 4 vCPUs (AMD EPYC).", "relaxations with a learned potential, and not DFT, 2 runs (128 atoms): 4 to 73 s each on one shared H100.", "anneals by molecular dynamics, and relaxations with a learned potential, and not DFT, 2 runs (126 to 128 atoms): 31 to 45 s each on one shared H100.", "search for poses with the learned potential PET-MAD-S 1.6.0 and D3 (128 atoms): 2,071 s on 16 vCPUs (AMD EPYC).", "r²SCAN+rVV10 relaxation, with the learned potential PET-MAD choosing the steps, 10 runs (115 to 128 atoms): 37 to 224 s each on 16 vCPUs (AMD EPYC, Intel Xeon).", "r²SCAN+rVV10 single point, with a search for lower electronic states, 8 runs (115 to 128 atoms): 78 to 189 s each on 16 vCPUs (AMD EPYC, Intel Xeon).", "r²SCAN+rVV10 relaxation of a molecule in the DFT code, with the learned potential PET-MAD choosing the steps, 2 runs (2 to 13 atoms): 45 to 85 s each on 8 vCPUs (AMD EPYC, Intel Xeon).", "r²SCAN+rVV10 single point of a molecule in the DFT code, with a search for lower electronic states, 2 runs (2 to 13 atoms): 46 to 51 s each on 8 vCPUs (AMD EPYC, Intel Xeon).", "search for the step's paths with the learned potential PET-MAD and D3(BJ) (128 atoms): 4,560 s on 16 vCPUs (AMD EPYC).", "first guesses at the step's saddles with the learned potential PET-MAD and D3(BJ) (128 atoms): 594 s on 16 vCPUs (AMD EPYC).", "searches for saddles and their ends with a learned potential, and not DFT, 3 runs (128 atoms): 53 to 348 s each on one shared H100.", "turning groups about their bonds, with no energies: 3 s on 4 vCPUs (AMD EPYC).", "checks of the proposed structures with the learned potential PET-MAD and D3(BJ) (128 atoms): 396 s on 8 vCPUs (AMD EPYC).", "r²SCAN+rVV10 search for saddles and their ends in the DFT code, with the learned potential PET-MAD choosing the steps (128 atoms): 3,723 s on 32 vCPUs (Intel Xeon).", "rev-vdW-DF2 single point of a molecule in the DFT code, with a search for lower electronic states, 2 runs (2 to 13 atoms): 25 to 31 s each on 8 vCPUs (AMD EPYC, Intel Xeon).", "optB88-vdW single point of a molecule in the DFT code, with a search for lower electronic states, 2 runs (2 to 13 atoms): 25 to 28 s each on 8 vCPUs (AMD EPYC, Intel Xeon).", "HSE06-D3(BJ) single point of a molecule in the DFT code, with a search for lower electronic states (13 atoms): 9 s on one H200.", "ωB97M-V single point of a molecule in the DFT code, with a search for lower electronic states (13 atoms): 17 s on one H200.", "HSE06-D3(BJ) single point of a molecule in the DFT code, with a search for lower electronic states (2 atoms): 31 s on 8 vCPUs (Intel Xeon).", "ωB97M-V single point of a molecule in the DFT code, with a search for lower electronic states (2 atoms): 75 s on 8 vCPUs (Intel Xeon).", "rev-vdW-DF2 single point, with a search for lower electronic states, 2 runs (115 to 128 atoms): 31 to 146 s each on 16 vCPUs (AMD EPYC, Intel Xeon).", "optB88-vdW single point, with a search for lower electronic states, 2 runs (115 to 128 atoms): 38 to 118 s each on 16 vCPUs (AMD EPYC, Intel Xeon).", "HSE06-D3(BJ) single point, with a search for lower electronic states, 2 runs (115 to 128 atoms): 162 to 400 s each on 16 vCPUs (AMD EPYC, Intel Xeon).", "ωB97M-V single point, with a search for lower electronic states, 2 runs (115 to 128 atoms): 1,805 to 1,901 s each on 16 vCPUs (Intel Xeon).", "rev-vdW-DF2 single points on 4 structures in the DFT code, with a search for lower electronic states (128 atoms): 353 s on 16 vCPUs (Intel Xeon).", "optB88-vdW single points on 4 structures in the DFT code, with a search for lower electronic states (128 atoms): 236 s on 16 vCPUs (AMD EPYC).", "HSE06-D3(BJ) single points on 4 structures in the DFT code, with a search for lower electronic states (128 atoms): 924 s on 16 vCPUs (Intel Xeon).", "ωB97M-V single points on 4 structures in the DFT code, with a search for lower electronic states (128 atoms): 5,131 s on 16 vCPUs (Intel Xeon).", "r²SCAN+rVV10 force constants by finite differences in the DFT code, 7 runs (115 to 128 atoms): 139 to 2,180 s each on 16 vCPUs (AMD EPYC, Intel Xeon).", "r²SCAN+rVV10 force constants by finite differences in the DFT code, 2 runs (2 to 13 atoms): 112 to 432 s each on 8 vCPUs (AMD EPYC, Intel Xeon)."]}